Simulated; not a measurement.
{"formula": "C10H11NO8Zn", "space_group": "P2_1", "property": "one free layer's structure and bands, and the energy to peel it off the crystal", "method": {"name": "r²SCAN+rVV10, with HSE06 for the gap that is marked so", "program": "dft", "known_error": "In our tests its exfoliation energies lay within the wide scatter of measurements for three crystals and 35% under the one measurement for a fourth, the gaps of 11 monolayers were on average a fifth narrower than tunnelling spectra give on a substrate (which itself narrows them), and the ionisation energies of three dichalcogenides were within 0.15 eV of the usual values on a substrate, so that with the narrow gaps their affinities came out 0.4 to 0.6 eV too large, while wide-gap BN's ionisation energy was 1.5 eV too small. Those tests were all without HSE06."}, "notes": ["The layers touch through hydrogen atoms and may be held by hydrogen bonds, which hold none of the crystals in our tests.", "X lies along the layer's a, and Y along its b.", "Here k is in the reciprocal vectors of the layer's cell.", "The layer's values leave out spin–orbit coupling.", "The shortest contact between the crystal's layers is H–O.", "The layer was relaxed with about 14 Å of vacuum between its images, keeping its symmetry, and wasn't tested for distortions or unstable vibrations. Its cell is converged to about 0.3% by its stress, with any steps made between relaxations in fixed cells.", "The space group and the ground state are the bulk crystal's, as are the sizes of the errors in the later notes, though their warnings about the method hold for the layer too.", "The remaining notes are on the crystal's structure and ground state.", "The gap in r²SCAN+rVV10 is typically 20 to 30% too narrow, by our tests."], "caution": "Some of these results are doubtful; see the notes after them.", "values": {"exfoliation_energy_meV_per_Å2": 56.6, "exfoliation_energy_meV_per_atom": 43, "exfoliation_energy_without_relaxing_the_layer_meV_per_Å2": 77.9, "layer_band_gap_eV": 2.45, "layer_gap_is_direct": null, "layer_least_direct_gap_eV": 2.51, "layer_least_direct_gap_at": "a point near k = (0.5, 0.29)", "layer_band_gap_hse06_eV": 3.52, "layer_ionisation_energy_eV": 6.94, "layer_electron_affinity_eV": 4.5, "layer_magnetic_order": "none", "layer_thickness_between_outermost_nuclei_Å": 12.2, "layer_strain_when_freed_percent": {"least": -1.4, "greatest": -0.6}, "layer_spacing_in_the_crystal_Å": 11.26, "shortest_contact_between_layers_Å": 1.56}, "structure": {"free_layer": {"layer_group_in_its_standard_setting": "p2_111", "cell": {"a": 4.811, "b": 9.609, "gamma": 90.0}, "columns": ["element", "x", "y", "height_Å"], "atoms": [["N", 0.3861, 0.5047, -3.207], ["N", 0.6139, 0.0046, 3.207], ["H", 0.5298, 0.4567, -5.131], ["H", 0.3666, 0.6195, -5.031], ["H", 0.6993, 0.2445, -4.441], ["H", 0.5613, 0.9571, -4.432], ["H", 0.9688, 0.6711, -4.045], ["H", 0.0918, 0.0831, -3.88], ["H", 0.6462, 0.1493, -3.252], ["H", 0.586, 0.4897, -2.897], ["H", 0.2289, 0.0343, -2.563], ["H", 0.5083, 0.5814, -0.713], ["H", 0.8731, 0.8912, -0.353], ["H", 0.1269, 0.3912, 0.353], ["H", 0.4917, 0.0814, 0.713], ["H", 0.7711, 0.5343, 2.563], ["H", 0.414, 0.9897, 2.897], ["H", 0.3538, 0.6493, 3.252], ["H", 0.9082, 0.5831, 3.88], ["H", 0.0312, 0.1711, 4.045], ["H", 0.4387, 0.4571, 4.432], ["H", 0.3007, 0.7445, 4.441], ["H", 0.6334, 0.1195, 5.031], ["H", 0.4702, 0.9567, 5.131], ["Zn", 0.2078, 0.3024, -2.749], ["Zn", 0.7922, 0.8024, 2.749], ["C", 0.0842, 0.4455, -5.144], ["C", 0.3565, 0.5124, -4.672], ["C", 0.0311, 0.6858, -3.014], ["C", 0.6785, 0.8768, -2.806], ["C", 0.249, 0.6092, -2.457], ["C", 0.8946, 0.7854, -2.238], ["C", 0.3321, 0.636, -1.141], ["C", 0.6935, 0.2814, -0.945], ["C", 0.9742, 0.8104, -0.925], ["C", 0.1969, 0.7373, -0.388], ["C", 0.8031, 0.2373, 0.388], ["C", 0.0258, 0.3104, 0.925], ["C", 0.3065, 0.7814, 0.945], ["C", 0.6679, 0.136, 1.141], ["C", 0.1054, 0.2854, 2.238], ["C", 0.751, 0.1092, 2.457], ["C", 0.3215, 0.3768, 2.806], ["C", 0.9689, 0.1858, 3.014], ["C", 0.6435, 0.0124, 4.672], ["C", 0.9158, 0.9455, 5.144], ["O", 0.9598, 0.4928, -6.1], ["O", 0.0046, 0.3382, -4.443], ["O", 0.6713, 0.8774, -4.142], ["O", 0.5562, 0.1819, -4.059], ["O", 0.0734, 0.0904, -2.92], ["O", 0.5265, 0.9496, -2.12], ["O", 0.8453, 0.3536, -1.708], ["O", 0.4447, 0.2482, -1.205], ["O", 0.5553, 0.7482, 1.205], ["O", 0.1547, 0.8536, 1.708], ["O", 0.4735, 0.4496, 2.12], ["O", 0.9266, 0.5904, 2.92], ["O", 0.4438, 0.6819, 4.059], ["O", 0.3287, 0.3774, 4.142], ["O", 0.9954, 0.8382, 4.443], ["O", 0.0402, 0.9928, 6.1]], "relaxed_in": "r²SCAN+rVV10"}, "bulk_crystal": {"cell": {"a": 4.842, "b": 9.745, "c": 11.302, "beta": 95.07}, "sites": [["N", "2a", 0.1843, 0.0073, 0.2777], ["H", "2a", 0.0337, 0.1355, 0.7027], ["H", "2a", -0.0175, -0.0075, 0.2454], ["H", "2a", 0.0192, 0.0921, 0.0603], ["H", "2a", 0.1151, 0.2576, 0.6261], ["H", "2a", 0.0394, 0.9662, 0.4425], ["H", "2a", 0.1663, 0.3855, 0.3889], ["H", "2a", 0.2255, 0.1206, 0.4398], ["H", "2a", 0.5021, 0.0711, 0.677], ["H", "2a", 0.3499, 0.5493, 0.2008], ["H", "2a", 0.3686, 0.6624, 0.6453], ["H", "2a", 0.3595, 0.9016, 0.9619], ["Zn", "2a", 0.3457, 0.805, 0.2365], ["C", "2a", 0.0938, 0.8651, 0.7491], ["C", "2a", 0.1804, 0.295, 0.92], ["C", "2a", 0.2033, 0.1441, 0.0995], ["C", "2a", 0.2181, 0.0149, 0.4075], ["C", "2a", 0.3213, 0.248, 0.0359], ["C", "2a", 0.3129, 0.1119, 0.2144], ["C", "2a", 0.3365, 0.7856, 0.8003], ["C", "2a", 0.4553, 0.6826, 0.7353], ["C", "2a", 0.4479, 0.8186, 0.9143], ["C", "2a", 0.5261, 0.4378, 0.5409], ["O", "2a", 0.009, 0.8322, 0.6384], ["O", "2a", -0.0163, 0.9544, 0.8054], ["O", "2a", 0.0442, 0.7048, 0.3522], ["O", "2a", 0.0727, 0.7637, 0.0987], ["O", "2a", 0.312, 0.3677, 0.8509], ["O", "2a", 0.4203, 0.3499, 0.6055], ["O", "2a", 0.4327, 0.465, 0.4367], ["O", "2a", 0.4947, 0.6067, 0.2412]], "relaxed_in": "r²SCAN+rVV10", "starting_structure": "a measured one from the Crystallography Open Database"}}, "ground_state": {"method": "r²SCAN+rVV10", "program": "dft", "energy_above_hull_meV_per_atom": 133, "magnetic_order": "none"}, "notes_on_the_results": {"notes": ["The layer changes its shape when it's freed, with atoms moving by up to 1.0 Å.", "The layer's gap comes out indirect, with its valence top at Y and its conduction bottom at X, but by under 0.1 eV, too little for the method to settle.", "In HSE06, by the DFT code, at the same positions and without spin–orbit coupling, the layer's gap is 3.52 eV, direct or nearly so. The crystal's gap in HSE06 is 3.68 eV."]}, "run_times": {"this_property": ["r²SCAN+rVV10 single point, 11 runs (62 atoms): from 15 s (45 k-points) to 25 s (15 k-points, cell with vacuum) on 16 vCPUs (AMD EPYC), summing to 3.4 min.", "r²SCAN+rVV10 relaxation in a fixed cell, 8 runs (62 atoms): from 34 s (45 k-points, 9 steps) to 67 s (15 k-points, cell with vacuum, 14 steps) on 16 vCPUs (AMD EPYC), summing to 7.1 min.", "r²SCAN+rVV10 single point with band energies, 2 runs (62 atoms, 15 k-points, cell with vacuum): 58 s (bands at 43 k-points) and 83 s (bands at 38 k-points) on 16 vCPUs (AMD EPYC).", "HSE06 single point with band energies, 2 runs (62 atoms): 43 s (20 k-points, bands at 3 k-points) and 48 s (6 k-points, bands at 5 k-points, cell with vacuum) on 32 vCPUs (AMD EPYC).", "Together these used 4.2 vCPU-hours."]}}